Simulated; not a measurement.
{"formula": "CaYSc2Se4", "space_group": "P2/m", "property": "relaxed structure and formation energy", "method": {"name": "r²SCAN", "program": "dft", "known_error": "On compounds other than oxides and halides in our tests, it missed measured formation enthalpies by 0.06 eV per atom and volumes by 1.6% on average. Its competing phases and elements may have used any of our builds. Put on one zero, their energies agreed within 0.13 meV per atom in nine of ten, but about one magnetic run in fifty ended in another state."}, "notes": ["A learned potential took the relaxation's first steps, and DFT finished it. No distortion of lower symmetry was looked for, except any that an order of spins or orbitals brings, so the crystal may be unstable against one.", "The hull is built from a list of measured and predicted phases of these elements, in the same method. Most of those were relaxed by a learned potential and then loosely by DFT, which in a few left the potential's cell as it was.", "In our tests the cohesive energies of 22 transition metals missed by 0.4 eV per atom on average, and a compound carries its elements' errors in proportion.", "The states at the Fermi level are averaged over about 0.1 eV.", "A label such as Sc1 counts that element's sites, in the structure's order.", "Our list of phases has no other structure of this formula, so none was compared."], "values": {"formation_energy_eV_per_atom": -1.961, "energy_above_hull_meV_per_atom": 42, "cohesive_energy_eV_per_atom": 5.01, "band_gap_eV": 0.0, "states_at_fermi_level_per_eV_per_atom": 0.53, "unenhanced_sommerfeld_coefficient_mJ_per_K2_per_mol_of_atoms": 1.26, "density_g_per_cm3": 4.95, "volume_Å3_per_atom": 22.41, "magnetic_order": "none", "dimensions_of_bonding": 3, "is_polar": false, "nearest_neighbours_Å": {"Sc–Se": 2.76, "Y–Se": 2.87, "Ca–Se": 2.88}, "neighbours": {"Ca": "6 Se at 2.88 Å [CaSe₆ octahedron]", "Y": "6 Se (2 at 2.87 and 4 at 2.88 Å) [YSe₆ octahedron]", "Sc1": "6 Se (4 at 2.76 and 2 at 2.77 Å) [ScSe₆ octahedron]", "Sc2": "6 Se at 2.76 Å [ScSe₆ octahedron]", "Se1": "3 Sc at 2.76 Å, 2 Y at 2.88 Å and 1 Ca at 2.88 Å", "Se2": "3 Sc (2 at 2.76 and 1 at 2.77 Å), 1 Y at 2.87 Å and 2 Ca at 2.88 Å"}, "shortest_distances_of_other_pairs_Å": {"Ca–Ca": 3.98, "Y–Y": 3.98, "Sc–Sc": 3.98, "Ca–Y": 3.99, "Ca–Sc": 3.99, "Y–Sc": 3.99}, "lowest_mixture_of_other_formulas": [{"formula": "ScSe", "space_group": "P6_3/mmc", "share_of_atoms": 0.5, "formation_energy_eV_per_atom": -1.836, "structure_is_by_analogy": true}, {"formula": "CaY2Se3", "space_group": "P-3m1", "share_of_atoms": 0.375, "formation_energy_eV_per_atom": -2.117, "structure_is_from": "OQMD"}, {"formula": "CaSe", "space_group": "Fm-3m", "share_of_atoms": 0.125, "formation_energy_eV_per_atom": -2.324, "structure_is_from": "the Materials Project"}], "energy_above_that_mixture_meV_per_atom": 42}, "structure": {"cell": {"a": 6.913, "b": 3.976, "c": 6.912, "beta": 109.34}, "sites": [["Ca", "1a", 0, 0, 0], ["Y", "1f", 0, 0.5, 0.5], ["Sc", "1e", 0.5, 0.5, 0], ["Sc", "1g", 0.5, 0, 0.5], ["Se", "2m", 0.265, 0, 0.7545], ["Se", "2n", 0.2656, 0.5, 0.2562]], "relaxed_in": "r²SCAN", "before_relaxation": {"source": "a calculated one from the Alexandria database", "space_group": "P2/m", "cell": {"a": 6.934, "b": 3.98, "c": 6.944, "beta": 109.12}, "sites": [["Ca", "1a", 0, 0, 0], ["Y", "1f", 0, 0.5, 0.5], ["Sc", "1e", 0.5, 0.5, 0], ["Sc", "1g", 0.5, 0, 0.5], ["Se", "2m", 0.2656, 0, 0.7549], ["Se", "2n", 0.2664, 0.5, 0.2563]]}}, "notes_on_the_results": {"notes": ["Through its 6 Se, Ca shares edges with 2 Ca, 4 Y and 6 Sc, and corners with 6 Sc. Through its 6 Se, Y shares edges with 4 Ca, 2 Y and 6 Sc, and corners with 6 Sc. Through its 6 Se, Sc1 shares edges with 4 Ca, 2 Y and 6 Sc, and corners with 6 Y. Through its 6 Se, Sc2 shares edges with 2 Ca, 4 Y and 6 Sc, and corners with 6 Ca.", "The formation energy is relative to fcc Ca, hcp Y (ferromagnetic in r²SCAN, unlike the real metal; the moments lower that metal by about 40 meV per Y atom), hcp Sc (ferromagnetic in r²SCAN, unlike the real metal; the moments lower that metal by about 40 meV per Sc atom) and trigonal Se.", "The ScSe in the mixture lies 33 meV per atom below a measured form, which is in space group Fm-3m (COD 1537916).", "No lower state came from starting with parallel or opposed spins. The first, coarse run had moments, which died in the relaxation."]}, "run_times": {"relaxation_and_ground_state": ["The learned potential PET-MAD, first guess at the structure, which DFT may not use (8 atoms): 13 s on 4 vCPUs (AMD EPYC).", "r²SCAN single point, 9 runs (8 atoms): from 11 s (200 k-points, light settings) to 27 s (200 k-points, spin-polarised, light settings) on 4 vCPUs (AMD EPYC), summing to 2.6 min.", "r²SCAN single point, 5 runs: from 10 s (8 atoms, 490 k-points) to 30 s (16 atoms, 120 k-points, spin-polarised, light settings) on 16 vCPUs (AMD EPYC), summing to 96 s.", "r²SCAN relaxation, 3 runs (8 atoms): from 15 s (490 k-points, 3 steps) to 21 s (240 k-points, spin-polarised, 4 steps) on 16 vCPUs (AMD EPYC), summing to 54 s.", "r²SCAN single point with band energies (8 atoms, 250 k-points, bands at 366 k-points): 13 s on 16 vCPUs (AMD EPYC).", "Together these used 55 vCPU-minutes."]}}